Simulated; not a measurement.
{"material": "PtGa₂ on Si(001)", "family": "metallic compounds on silicon and germanium", "design": {"semiconductor": "Si", "face": "(001)", "contact": "PtGa2"}, "name": "PtGa₂ on Si(001)", "semiconductor": "Si", "semiconductor_face": "(001)", "contact": "PtGa2", "contact_structure": "fluorite type", "contact_space_group": "Fm-3m", "spin": "none, so any magnetic order is left out", "terminating_element": null, "segregated_element": null, "method": "Periodic cells of alternating semiconductor and contact, each with two interfaces and its own orientation of the contact, which takes the strain. The learned potential PET-MAD chose each cell's endings and arrangement. Our DFT code then relaxed all but the semiconductor's middle in r²SCAN (PAW, 480 eV). A barrier joins r²SCAN's Fermi level to the bulk's HSE06 band edges through the electrostatic potential in that middle, with spin–orbit coupling in the valence edge. It and the interface energy are means of the cell's two interfaces. The interface energy is against the bulk semiconductor and the strained contact, whose strain energy is the learned potential's, at the chemical potentials given, which are in the middle of any range that is left free, and against the pure element for any added atoms. That with no reservoir has each cell at the potentials that favour it least, of those that the two crystals allow. A relaxation has settled once its forces are under 0.12 eV/Å and the next step promises under 0.03 eV, or once they are under 0.35 eV/Å and two steps have gained under 0.03 eV.", "check_against_measurements": {"summary": "This method failed its comparison with measurements on such contacts. Against published barriers of 12 compound contacts on Si and Ge, half of them sputtered nitrides and most with one reading, it was 0.30 eV off (root mean square). The difference between two contacts was 0.36 eV off, which is worse than the 0.26 eV of predicting none, and had the right sign in only 7 of 18 pairs that differ by 0.2 eV or more. Three of the nitrides, including the worst miss, had an amorphous layer at the interface, which the calculation lacks, but it fails without them too. SiGe and interface energies are unchecked. So these values are this method's, and aren't known to be a real contact's.", "properties": {}}, "notes": ["every interface is clean and at 0 K; the search lets the outer 3 to 4 Å of each crystal mix, which for a reactive metal can take up most or all of the contact, as that may be only 11 Å thick", "the search is short and can miss the lowest arrangement, and the barriers have no image lowering or band bending", "the k-mesh is shifted to leave out the zone's centre, so states at a band's very edge aren't sampled; a negative barrier means that the Fermi level lies in the band, and its size is rough", "VASP supplied the band edges' small steps from the k-mesh to the true extrema, and the spin–orbit shift"], "electron_barrier_eV": 0.75, "hole_barrier_eV": 0.37, "hse06_band_gap_eV": 1.12, "interface_energy_J_per_m2": 0.76, "interface_energy_with_no_reservoir_J_per_m2": 1.13, "values_are": "means over the cells", "cells_without_a_result": 0, "barrier_standard_error_eV": 0.1, "barrier_standard_error_is": "from the 0.14 eV by which such a contact's cells usually scatter", "chemical_potentials_against_the_elements_eV": {"Si": 0.0, "Pt": -0.95, "Ga": -0.47}, "cells": [{"contact_face": "(100)", "contact_strains_percent": [2.5, 2.5], "area_angstrom2": 74.0, "formula": "Ga32Pt20Si81", "electron_barrier_eV": 0.76, "hole_barrier_eV": 0.36, "interface_energy_J_per_m2": 0.74, "k_mesh": [4, 4, 1], "largest_force_eV_per_angstrom": 0.082, "relaxation_settled": true, "thickest_mixed_layer_angstrom": 0.0, "contact_atoms": 52, "contact_atoms_over_3.6_angstrom_from_the_semiconductors": 28, "structure_from_the_learned_potential": {"lattice_angstrom": [[3.846, 7.693, 0.0], [-7.693, 3.846, 0.0], [0.632, 3.576, 34.104]], "species": ["Pt", "Pt", "Pt", "Pt", "Ga", "Ga", "Ga", "Ga", "Ga", "Ga", "Ga", "Ga", "Pt", "Pt", "Pt", "Pt", "Si", "Si", "Si", "Si", "Si", "Si", "Si", "Si", "Si", "Si", "Si", "Si", "Si", "Si", "Si", "Si", "Si", "Si", "Si", "Si", "Si", "Si", "Si", "Si", "Si", "Si", "Si", "Si", "Si", "Si", "Si", "Si", "Si", "Si", "Si", "Si", "Si", "Si", "Si", "Si", "Si", "Si", "Si", "Si", "Si", "Si", "Si", "Si", "Si", "Si", "Si", "Si", "Si", "Si", "Si", "Si", "Si", "Si", "Si", "Si", "Si", "Si", "Si", "Si", "Si", "Si", "Si", "Si", "Si", "Si", "Si", "Si", "Si", "Si", "Si", "Si", "Si", "Si", "Si", "Si", "Si", "Pt", "Pt", "Pt", "Pt", "Ga", "Ga", "Ga", "Ga", "Ga", "Ga", "Ga", "Ga", "Pt", "Pt", "Pt", "Pt", "Ga", "Ga", "Ga", "Ga", "Ga", "Ga", "Ga", "Ga", "Pt", "Pt", "Pt", "Pt", "Ga", "Ga", "Ga", "Ga", "Ga", "Ga", "Ga", "Ga"], "cartesian_positions_angstrom": [[-4.596, 10.324, -15.44], [-2.018, 4.886, -15.195], [-0.5, 8.966, -15.222], [-6.006, 6.365, -15.137], [-7.191, 4.404, -14.127], [-0.172, 3.662, -13.892], [-1.491, 6.974, -13.87], [-2.865, 2.828, -13.81], [-2.705, 9.415, -13.847], [1.45, 7.621, -13.742], [-4.011, 5.806, -13.633], [-5.292, 8.493, -13.518], [-5.128, 3.591, -12.917], [-1.007, 1.642, -12.465], [0.266, 5.745, -12.512], [-3.255, 7.7, -11.966], [-7.122, 3.851, -11.521], [-0.956, 3.883, -11.38], [-0.869, 7.642, -11.346], [-3.393, 3.901, -11.288], [-3.756, 9.497, -10.415], [-3.748, 6.017, -10.303], [-0.016, 9.56, -10.191], [-0.044, 1.948, -10.178], [-0.07, 5.768, -10.088], [1.999, 5.751, -8.957], [-5.708, 5.864, -8.953], [-1.956, 9.646, -8.852], [-1.945, 1.809, -8.803], [-1.987, 5.796, -8.743], [-5.766, 3.915, -7.55], [-5.76, 7.723, -7.517], [1.949, 7.605, -7.469], [-1.954, 3.8, -7.478], [-1.916, 7.743, -7.44], [0.016, 7.684, -6.113], [-3.872, 3.847, -6.128], [-3.855, 7.7, -6.116], [-7.663, 3.849, -6.131], [-0.001, 3.848, -6.143], [0.0, 9.616, -4.76], [-3.846, 5.77, -4.76], [-3.846, 9.616, -4.76], [0.0, 1.923, -4.76], [0.0, 5.77, -4.76], [1.923, 5.77, -3.4], [-1.923, 1.923, -3.4], [-1.923, 5.77, -3.4], [-1.923, 9.616, -3.4], [-5.77, 5.77, -3.4], [1.923, 7.693, -2.04], [-1.923, 3.846, -2.04], [-1.923, 7.693, -2.04], [-5.77, 3.846, -2.04], [-5.77, 7.693, -2.04], [-3.846, 7.693, -0.68], [-7.693, 3.846, -0.68], [0.0, 3.846, -0.68], [0.0, 7.693, -0.68], [-3.846, 3.846, -0.68], [-3.846, 9.616, 0.68], [0.0, 1.923, 0.68], [0.0, 5.77, 0.68], [0.0, 9.616, 0.68], [-3.846, 5.77, 0.68], [-1.923, 5.77, 2.04], [-1.923, 9.616, 2.04], [-5.77, 5.77, 2.04], [1.923, 5.77, 2.04], [-1.923, 1.923, 2.04], [-1.923, 7.693, 3.4], [-5.77, 3.846, 3.4], [-5.77, 7.693, 3.4], [1.923, 7.693, 3.4], [-1.923, 3.846, 3.4], [0.0, 3.846, 4.76], [0.0, 7.693, 4.76], [-3.846, 3.846, 4.76], [-3.846, 7.693, 4.76], [-3.846, 11.539, 4.76], [0.035, 5.763, 6.113], [0.013, 9.627, 6.182], [-3.926, 5.754, 6.15], [-3.828, 9.587, 6.081], [-0.007, 1.961, 6.111], [-1.937, 5.74, 7.387], [-1.954, 9.584, 7.499], [-1.877, 1.974, 7.559], [1.982, 5.7, 7.501], [-5.867, 5.801, 7.582], [2.67, 7.676, 8.625], [-6.416, 3.791, 8.768], [-1.98, 7.601, 8.802], [-1.717, 3.947, 8.939], [1.956, 3.878, 9.047], [0.19, 6.911, 9.548], [-3.618, 4.697, 10.208], [-3.732, 7.15, 10.361], [0.067, 4.72, 10.441], [1.583, 8.582, 10.519], [-5.57, 3.518, 10.92], [-1.88, 6.015, 11.804], [-1.524, 3.054, 11.645], [-2.903, 9.103, 11.799], [2.148, 4.454, 11.859], [-0.122, 0.484, 11.78], [-0.193, 9.536, 11.975], [0.765, 6.795, 12.118], [-5.205, 5.744, 11.938], [0.512, 2.751, 13.123], [2.901, 6.361, 13.435], [-3.465, 4.176, 12.98], [-1.162, 7.751, 13.538], [-0.406, 10.024, 14.688], [3.434, 8.584, 14.643], [-2.68, 6.024, 14.615], [1.543, 4.489, 14.678], [-3.137, 8.803, 14.722], [0.957, 7.355, 14.84], [-5.318, 5.258, 14.588], [-1.487, 3.51, 14.581], [-0.521, 5.558, 15.898], [-4.448, 7.109, 16.191], [1.564, 9.386, 16.304], [-2.531, 10.993, 15.86], [0.464, 7.338, 17.512], [-3.435, 9.149, 17.49], [-1.75, 3.874, 17.476], [-5.741, 5.305, 17.392], [-2.332, 6.556, 17.473], [1.207, 4.338, 17.364], [-0.547, 10.406, 17.45], [3.28, 7.898, 17.486]]}, "structure_relaxed_in_r2scan": {"lattice_angstrom": [[3.846, 7.693, 0.0], [-7.693, 3.846, 0.0], [0.785, 3.519, 34.072]], "species": ["Pt", "Pt", "Pt", "Pt", "Ga", "Ga", "Ga", "Ga", "Ga", "Ga", "Ga", "Ga", "Pt", "Pt", "Pt", "Pt", "Si", "Si", "Si", "Si", "Si", "Si", "Si", "Si", "Si", "Si", "Si", "Si", "Si", "Si", "Si", "Si", "Si", "Si", "Si", "Si", "Si", "Si", "Si", "Si", "Si", "Si", "Si", "Si", "Si", "Si", "Si", "Si", "Si", "Si", "Si", "Si", "Si", "Si", "Si", "Si", "Si", "Si", "Si", "Si", "Si", "Si", "Si", "Si", "Si", "Si", "Si", "Si", "Si", "Si", "Si", "Si", "Si", "Si", "Si", "Si", "Si", "Si", "Si", "Si", "Si", "Si", "Si", "Si", "Si", "Si", "Si", "Si", "Si", "Si", "Si", "Si", "Si", "Si", "Si", "Si", "Si", "Pt", "Pt", "Pt", "Pt", "Ga", "Ga", "Ga", "Ga", "Ga", "Ga", "Ga", "Ga", "Pt", "Pt", "Pt", "Pt", "Ga", "Ga", "Ga", "Ga", "Ga", "Ga", "Ga", "Ga", "Pt", "Pt", "Pt", "Pt", "Ga", "Ga", "Ga", "Ga", "Ga", "Ga", "Ga", "Ga"], "cartesian_positions_angstrom": [[-4.642, 10.328, -15.401], [-1.983, 4.887, -15.229], [-0.542, 8.992, -15.189], [-6.026, 6.345, -15.176], [-7.216, 4.419, -14.098], [-0.186, 3.634, -13.884], [-1.521, 6.976, -13.848], [-2.892, 2.834, -13.811], [-2.729, 9.42, -13.841], [1.418, 7.666, -13.715], [-4.057, 5.805, -13.637], [-5.274, 8.456, -13.523], [-5.15, 3.592, -12.878], [-1.022, 1.653, -12.434], [0.264, 5.725, -12.532], [-3.248, 7.695, -11.976], [-7.137, 3.867, -11.501], [-0.959, 3.89, -11.35], [-0.841, 7.658, -11.347], [-3.412, 3.912, -11.242], [-3.739, 9.504, -10.409], [-3.74, 6.026, -10.287], [-0.0, 9.556, -10.17], [-0.047, 1.996, -10.15], [-0.042, 5.811, -10.09], [2.023, 5.745, -8.95], [-5.694, 5.857, -8.938], [-1.945, 9.643, -8.847], [-1.941, 1.805, -8.778], [-1.974, 5.783, -8.751], [-5.763, 3.904, -7.544], [-5.754, 7.722, -7.51], [1.954, 7.599, -7.46], [-1.95, 3.804, -7.472], [-1.908, 7.733, -7.447], [0.02, 7.684, -6.11], [-3.869, 3.847, -6.126], [-3.845, 7.696, -6.118], [-7.659, 3.847, -6.126], [0.002, 3.846, -6.139], [0.0, 9.616, -4.76], [-3.846, 5.77, -4.76], [-3.846, 9.616, -4.76], [0.0, 1.923, -4.76], [0.0, 5.77, -4.76], [1.923, 5.77, -3.4], [-1.923, 1.923, -3.4], [-1.923, 5.77, -3.4], [-1.923, 9.616, -3.4], [-5.77, 5.77, -3.4], [1.923, 7.693, -2.04], [-1.923, 3.846, -2.04], [-1.923, 7.693, -2.04], [-5.77, 3.846, -2.04], [-5.77, 7.693, -2.04], [-3.846, 7.693, -0.68], [-7.693, 3.846, -0.68], [0.0, 3.846, -0.68], [0.0, 7.693, -0.68], [-3.846, 3.846, -0.68], [-3.846, 9.616, 0.68], [0.0, 1.923, 0.68], [0.0, 5.77, 0.68], [0.0, 9.616, 0.68], [-3.846, 5.77, 0.68], [-1.923, 5.77, 2.04], [-1.923, 9.616, 2.04], [-5.77, 5.77, 2.04], [1.923, 5.77, 2.04], [-1.923, 1.923, 2.04], [-1.923, 7.693, 3.4], [-5.77, 3.846, 3.4], [-5.77, 7.693, 3.4], [1.923, 7.693, 3.4], [-1.923, 3.846, 3.4], [0.0, 3.846, 4.76], [0.0, 7.693, 4.76], [-3.846, 3.846, 4.76], [-3.846, 7.693, 4.76], [-3.846, 11.539, 4.76], [0.012, 5.765, 6.114], [0.01, 9.625, 6.174], [-3.94, 5.757, 6.148], [-3.84, 9.592, 6.078], [-0.01, 1.965, 6.11], [-1.96, 5.734, 7.388], [-1.96, 9.58, 7.493], [-1.881, 1.994, 7.55], [1.965, 5.713, 7.502], [-5.871, 5.793, 7.596], [2.671, 7.694, 8.626], [-6.43, 3.781, 8.763], [-2.017, 7.607, 8.781], [-1.76, 3.957, 8.939], [1.904, 3.901, 9.039], [0.156, 6.896, 9.51], [-3.649, 4.671, 10.276], [-3.771, 7.154, 10.355], [0.029, 4.729, 10.465], [1.519, 8.548, 10.509], [-5.636, 3.544, 10.945], [-1.926, 6.02, 11.809], [-1.555, 3.034, 11.657], [-2.912, 9.094, 11.781], [2.143, 4.473, 11.825], [-0.168, 0.557, 11.714], [-0.249, 9.537, 11.931], [0.736, 6.776, 12.104], [-5.261, 5.772, 11.952], [0.472, 2.822, 13.157], [2.927, 6.393, 13.364], [-3.508, 4.167, 12.97], [-1.171, 7.75, 13.52], [-0.363, 9.999, 14.68], [3.459, 8.571, 14.623], [-2.668, 6.025, 14.595], [1.626, 4.488, 14.664], [-3.137, 8.835, 14.699], [0.969, 7.365, 14.789], [-5.326, 5.307, 14.587], [-1.559, 3.49, 14.591], [-0.48, 5.504, 15.836], [-4.396, 7.134, 16.189], [1.578, 9.345, 16.306], [-2.456, 11.013, 15.823], [0.586, 7.211, 17.473], [-3.265, 9.153, 17.465], [-1.664, 3.809, 17.489], [-5.625, 5.28, 17.408], [-2.272, 6.522, 17.454], [1.242, 4.317, 17.352], [-0.501, 10.417, 17.44], [3.347, 7.883, 17.45]]}}, {"contact_face": "(311)", "contact_strains_percent": [5.8, -4.3], "area_angstrom2": 88.8, "formula": "Ga42Pt25Si98", "electron_barrier_eV": 0.74, "hole_barrier_eV": 0.38, "interface_energy_J_per_m2": 0.77, "rough_electron_barriers_at_the_semiconductors_upper_and_lower_faces_from_the_field_in_its_middle_eV": [0.82, 0.65], "k_mesh": [4, 2, 1], "largest_force_eV_per_angstrom": 0.049, "relaxation_settled": true, "thickest_mixed_layer_angstrom": 1.0, "contact_atoms": 67, "contact_atoms_over_3.6_angstrom_from_the_semiconductors": 35, "structure_from_the_learned_potential": {"lattice_angstrom": [[-7.693, 0.0, 0.0], [-3.846, -11.539, 0.0], [3.111, -1.905, 35.206]], "species": ["Ga", "Ga", "Ga", "Ga", "Ga", "Ga", "Pt", "Pt", "Pt", "Ga", "Ga", "Ga", "Ga", "Si", "Ga", "Pt", "Pt", "Pt", "Si", "Si", "Ga", "Si", "Si", "Si", "Si", "Si", "Si", "Si", "Si", "Si", "Si", "Si", "Si", "Si", "Si", "Si", "Si", "Si", "Si", "Si", "Si", "Si", "Si", "Si", "Si", "Si", "Si", "Si", "Si", "Si", "Si", "Si", "Si", "Si", "Si", "Si", "Si", "Si", "Si", "Si", "Si", "Si", "Si", "Si", "Si", "Si", "Si", "Si", "Si", "Si", "Si", "Si", "Si", "Si", "Si", "Si", "Si", "Si", "Si", "Si", "Si", "Si", "Si", "Si", "Si", "Si", "Si", "Si", "Si", "Si", "Si", "Si", "Si", "Si", "Si", "Si", "Si", "Si", "Si", "Si", "Si", "Si", "Si", "Si", "Si", "Si", "Si", "Si", "Si", "Si", "Si", "Si", "Si", "Pt", "Si", "Pt", "Si", "Pt", "Si", "Pt", "Ga", "Ga", "Ga", "Ga", "Ga", "Ga", "Pt", "Pt", "Pt", "Ga", "Ga", "Ga", "Ga", "Ga", "Ga", "Pt", "Pt", "Pt", "Ga", "Ga", "Ga", "Ga", "Ga", "Ga", "Pt", "Pt", "Pt", "Ga", "Ga", "Ga", "Ga", "Ga", "Ga", "Pt", "Pt", "Pt", "Ga", "Ga", "Ga", "Ga", "Ga", "Ga", "Pt", "Pt", "Pt"], "cartesian_positions_angstrom": [[-6.714, -6.134, -15.012], [-5.417, -10.002, -14.885], [-7.927, -2.385, -14.874], [-4.334, -7.653, -14.027], [-10.481, -11.543, -13.99], [-5.577, -3.85, -13.889], [-8.087, -4.581, -13.464], [-6.883, -8.163, -13.485], [-1.446, -0.608, -13.402], [-3.973, -1.5, -13.241], [-2.952, -5.285, -13.116], [-9.352, -9.113, -13.05], [-6.704, -10.381, -12.391], [-8.432, -6.72, -12.248], [-1.798, -2.86, -12.264], [-8.987, -11.356, -11.81], [-3.138, -7.482, -11.705], [-4.248, -3.519, -11.672], [-7.601, -0.052, -11.58], [-6.806, -3.829, -11.443], [-5.65, -7.612, -11.376], [-3.753, -9.517, -10.415], [-3.811, -5.512, -10.336], [-7.563, -5.731, -10.22], [-7.68, -1.936, -10.195], [-4.069, -1.561, -10.138], [-7.721, -10.468, -9.976], [-5.703, -9.665, -8.981], [-2.001, -1.884, -8.921], [-9.583, -5.688, -8.93], [-9.633, -9.634, -8.857], [-5.658, -5.835, -8.843], [-5.857, -1.899, -8.689], [-9.58, -7.65, -7.558], [-1.876, 0.002, -7.508], [-1.948, -3.803, -7.519], [-5.754, -7.767, -7.522], [-5.778, -3.893, -7.46], [-9.666, -11.498, -7.397], [-7.68, -7.693, -6.147], [-7.717, -3.845, -6.129], [-3.82, -7.708, -6.157], [-3.846, -3.85, -6.12], [-3.825, 0.011, -6.137], [-0.028, 0.006, -6.071], [-7.693, -5.77, -4.76], [-7.693, -1.923, -4.76], [-3.846, -5.77, -4.76], [-3.846, -1.923, -4.76], [-7.693, -9.616, -4.76], [-3.846, -9.616, -4.76], [-5.77, -9.616, -3.4], [-5.77, -5.77, -3.4], [-9.616, -9.616, -3.4], [-1.923, -5.77, -3.4], [-1.923, -1.923, -3.4], [-5.77, -1.923, -3.4], [-5.77, -7.693, -2.04], [-5.77, -3.846, -2.04], [-9.616, -7.693, -2.04], [-1.923, -3.846, -2.04], [-1.923, 0.0, -2.04], [-5.77, 0.0, -2.04], [0.0, 0.0, -0.68], [-3.846, -7.693, -0.68], [-3.846, 0.0, -0.68], [-7.693, -7.693, -0.68], [-7.693, -3.846, -0.68], [-3.846, -3.846, -0.68], [-3.846, -9.616, 0.68], [-3.846, -5.77, 0.68], [-7.693, -9.616, 0.68], [-7.693, -5.77, 0.68], [-7.693, -1.923, 0.68], [-3.846, -1.923, 0.68], [-5.77, -1.923, 2.04], [-9.616, -9.616, 2.04], [-1.923, -1.923, 2.04], [-5.77, -9.616, 2.04], [-5.77, -5.77, 2.04], [-1.923, -5.77, 2.04], [-5.77, 0.0, 3.4], [-9.616, -7.693, 3.4], [-1.923, 0.0, 3.4], [-5.77, -7.693, 3.4], [-5.77, -3.846, 3.4], [-1.923, -3.846, 3.4], [-3.846, -3.846, 4.76], [-3.846, 0.0, 4.76], [-7.693, -3.846, 4.76], [0.0, 0.0, 4.76], [-3.846, -7.693, 4.76], [-7.693, -7.693, 4.76], [-3.924, -1.967, 6.122], [-7.648, -9.592, 6.115], [-7.726, -1.901, 6.189], [-3.818, -9.657, 6.189], [-3.848, -5.752, 6.086], [-7.694, -5.768, 6.069], [-1.912, -5.761, 7.399], [-5.786, -5.736, 7.41], [-9.524, -9.62, 7.524], [-5.772, -9.67, 7.558], [-2.027, -1.93, 7.511], [-5.806, -1.94, 7.63], [-5.552, -7.646, 8.763], [-8.945, -11.523, 8.835], [-9.603, -7.624, 8.828], [-2.517, -0.069, 8.911], [-1.99, -3.932, 8.873], [-5.88, -3.965, 8.98], [-7.854, -2.47, 9.706], [-7.565, -7.03, 9.848], [-3.741, -6.954, 10.136], [-3.932, -4.362, 10.199], [-7.705, -4.671, 10.58], [-10.272, -11.18, 10.821], [-1.045, -0.62, 10.848], [-3.586, -9.029, 11.112], [-6.028, -8.475, 11.17], [-3.397, -1.395, 11.47], [-8.402, -9.199, 11.694], [-2.18, -5.515, 11.612], [-1.071, -2.936, 12.276], [-6.143, -10.635, 12.512], [-7.54, -6.678, 12.42], [-3.656, -3.619, 12.521], [-8.78, -11.444, 12.754], [-10.084, -7.668, 12.842], [-6.13, -4.303, 12.768], [-7.446, -0.559, 13.195], [-4.835, -8.242, 13.448], [-3.71, -5.733, 14.077], [-4.941, -2.064, 14.153], [-10.105, -9.797, 14.272], [-6.213, -6.366, 14.482], [-7.438, -2.775, 14.457], [-4.91, -10.45, 14.746], [-2.319, -3.368, 14.78], [-7.435, -11.128, 14.967], [-8.698, -7.233, 14.965], [-6.308, -8.601, 15.884], [-7.566, -4.801, 15.952], [-1.083, -1.13, 15.969], [-8.723, -9.379, 16.378], [-2.358, -5.473, 16.264], [-3.597, -1.754, 16.353], [-4.838, -6.217, 16.658], [-6.122, -2.419, 16.681], [-3.491, -10.128, 16.85], [-8.8, -11.574, 17.72], [-10.126, -7.633, 17.654], [-3.695, -3.877, 17.752], [-7.453, -0.77, 18.157], [-4.931, -8.379, 18.04], [-6.157, -4.562, 18.118], [-7.383, -9.107, 18.546], [-8.638, -5.261, 18.44], [-2.248, -1.434, 18.54], [-7.418, -2.886, 19.57], [-4.991, -10.541, 19.488], [-6.273, -6.718, 19.509], [-2.278, -3.642, 19.871], [-7.482, -11.266, 19.915], [-8.792, -7.38, 19.86]]}, "structure_relaxed_in_r2scan": {"lattice_angstrom": [[-7.693, 0.0, 0.0], [-3.846, -11.539, 0.0], [3.109, -1.879, 35.186]], "species": ["Ga", "Ga", "Ga", "Ga", "Ga", "Ga", "Pt", "Pt", "Pt", "Ga", "Ga", "Ga", "Ga", "Si", "Ga", "Pt", "Pt", "Pt", "Si", "Si", "Ga", "Si", "Si", "Si", "Si", "Si", "Si", "Si", "Si", "Si", "Si", "Si", "Si", "Si", "Si", "Si", "Si", "Si", "Si", "Si", "Si", "Si", "Si", "Si", "Si", "Si", "Si", "Si", "Si", "Si", "Si", "Si", "Si", "Si", "Si", "Si", "Si", "Si", "Si", "Si", "Si", "Si", "Si", "Si", "Si", "Si", "Si", "Si", "Si", "Si", "Si", "Si", "Si", "Si", "Si", "Si", "Si", "Si", "Si", "Si", "Si", "Si", "Si", "Si", "Si", "Si", "Si", "Si", "Si", "Si", "Si", "Si", "Si", "Si", "Si", "Si", "Si", "Si", "Si", "Si", "Si", "Si", "Si", "Si", "Si", "Si", "Si", "Si", "Si", "Si", "Si", "Si", "Si", "Pt", "Si", "Pt", "Si", "Pt", "Si", "Pt", "Ga", "Ga", "Ga", "Ga", "Ga", "Ga", "Pt", "Pt", "Pt", "Ga", "Ga", "Ga", "Ga", "Ga", "Ga", "Pt", "Pt", "Pt", "Ga", "Ga", "Ga", "Ga", "Ga", "Ga", "Pt", "Pt", "Pt", "Ga", "Ga", "Ga", "Ga", "Ga", "Ga", "Pt", "Pt", "Pt", "Ga", "Ga", "Ga", "Ga", "Ga", "Ga", "Pt", "Pt", "Pt"], "cartesian_positions_angstrom": [[-6.683, -6.145, -14.974], [-5.408, -9.996, -14.881], [-7.926, -2.388, -14.855], [-4.316, -7.671, -13.995], [-10.543, -11.53, -14.025], [-5.582, -3.839, -13.869], [-8.08, -4.604, -13.466], [-6.85, -8.145, -13.415], [-1.477, -0.597, -13.423], [-3.994, -1.477, -13.245], [-2.944, -5.278, -13.076], [-9.333, -9.078, -13.074], [-6.714, -10.381, -12.356], [-8.409, -6.71, -12.212], [-1.798, -2.854, -12.283], [-9.05, -11.315, -11.875], [-3.091, -7.481, -11.706], [-4.25, -3.482, -11.65], [-7.636, -0.086, -11.591], [-6.81, -3.816, -11.433], [-5.567, -7.695, -11.317], [-3.692, -9.55, -10.428], [-3.825, -5.519, -10.364], [-7.612, -5.688, -10.192], [-7.677, -1.952, -10.18], [-4.041, -1.559, -10.072], [-7.725, -10.595, -9.961], [-5.688, -9.675, -9.011], [-1.989, -1.906, -8.88], [-9.616, -5.688, -8.909], [-9.603, -9.657, -8.854], [-5.672, -5.835, -8.861], [-5.867, -1.901, -8.674], [-9.579, -7.666, -7.563], [-1.87, 0.003, -7.509], [-1.957, -3.82, -7.491], [-5.751, -7.77, -7.536], [-5.788, -3.899, -7.465], [-9.67, -11.505, -7.381], [-7.678, -7.693, -6.151], [-7.717, -3.849, -6.123], [-3.82, -7.712, -6.163], [-3.862, -3.848, -6.112], [-3.822, 0.012, -6.136], [-0.032, 0.009, -6.062], [-7.693, -5.77, -4.76], [-7.693, -1.923, -4.76], [-3.846, -5.77, -4.76], [-3.846, -1.923, -4.76], [-7.693, -9.616, -4.76], [-3.846, -9.616, -4.76], [-5.77, -9.616, -3.4], [-5.77, -5.77, -3.4], [-9.616, -9.616, -3.4], [-1.923, -5.77, -3.4], [-1.923, -1.923, -3.4], [-5.77, -1.923, -3.4], [-5.77, -7.693, -2.04], [-5.77, -3.846, -2.04], [-9.616, -7.693, -2.04], [-1.923, -3.846, -2.04], [-1.923, 0.0, -2.04], [-5.77, 0.0, -2.04], [0.0, 0.0, -0.68], [-3.846, -7.693, -0.68], [-3.846, 0.0, -0.68], [-7.693, -7.693, -0.68], [-7.693, -3.846, -0.68], [-3.846, -3.846, -0.68], [-3.846, -9.616, 0.68], [-3.846, -5.77, 0.68], [-7.693, -9.616, 0.68], [-7.693, -5.77, 0.68], [-7.693, -1.923, 0.68], [-3.846, -1.923, 0.68], [-5.77, -1.923, 2.04], [-9.616, -9.616, 2.04], [-1.923, -1.923, 2.04], [-5.77, -9.616, 2.04], [-5.77, -5.77, 2.04], [-1.923, -5.77, 2.04], [-5.77, 0.0, 3.4], [-9.616, -7.693, 3.4], [-1.923, 0.0, 3.4], [-5.77, -7.693, 3.4], [-5.77, -3.846, 3.4], [-1.923, -3.846, 3.4], [-3.846, -3.846, 4.76], [-3.846, 0.0, 4.76], [-7.693, -3.846, 4.76], [0.0, 0.0, 4.76], [-3.846, -7.693, 4.76], [-7.693, -7.693, 4.76], [-3.983, -1.945, 6.068], [-7.63, -9.594, 6.114], [-7.747, -1.896, 6.184], [-3.81, -9.654, 6.182], [-3.854, -5.752, 6.102], [-7.696, -5.765, 6.082], [-1.918, -5.731, 7.428], [-5.794, -5.707, 7.447], [-9.508, -9.611, 7.513], [-5.757, -9.678, 7.564], [-2.109, -1.868, 7.408], [-5.806, -1.912, 7.607], [-5.506, -7.651, 8.753], [-8.932, -11.517, 8.833], [-9.528, -7.626, 8.826], [-2.484, -0.076, 8.92], [-2.15, -3.799, 8.751], [-5.917, -3.917, 9.009], [-8.008, -2.766, 9.848], [-7.489, -7.078, 9.863], [-3.668, -6.915, 10.104], [-3.963, -4.338, 10.222], [-7.55, -4.854, 10.829], [-10.314, -11.214, 10.779], [-1.019, -0.761, 10.849], [-3.506, -8.988, 11.088], [-5.95, -8.508, 11.173], [-3.383, -1.514, 11.444], [-8.348, -9.252, 11.698], [-2.158, -5.536, 11.643], [-1.041, -3.014, 12.396], [-6.106, -10.724, 12.442], [-7.505, -6.798, 12.504], [-3.655, -3.7, 12.601], [-8.76, -11.495, 12.715], [-10.027, -7.714, 12.864], [-6.08, -4.387, 12.965], [-7.416, -0.621, 13.163], [-4.772, -8.307, 13.418], [-3.63, -5.817, 14.155], [-4.944, -2.059, 14.169], [-10.092, -9.855, 14.238], [-6.114, -6.47, 14.55], [-7.416, -2.763, 14.555], [-4.875, -10.503, 14.714], [-2.307, -3.413, 14.849], [-7.387, -11.128, 14.917], [-8.628, -7.247, 14.974], [-6.263, -8.689, 15.911], [-7.509, -4.84, 15.952], [-1.115, -1.14, 15.993], [-8.699, -9.389, 16.32], [-2.275, -5.529, 16.328], [-3.604, -1.713, 16.352], [-4.758, -6.235, 16.702], [-6.083, -2.419, 16.733], [-3.466, -10.096, 16.813], [-8.829, -11.547, 17.708], [-10.094, -7.683, 17.699], [-3.69, -3.874, 17.706], [-7.47, -0.723, 18.146], [-4.911, -8.391, 18.072], [-6.132, -4.569, 18.137], [-7.383, -9.068, 18.506], [-8.594, -5.245, 18.482], [-2.247, -1.409, 18.532], [-7.455, -2.859, 19.522], [-4.978, -10.524, 19.538], [-6.279, -6.713, 19.515], [-2.298, -3.615, 19.84], [-7.481, -11.214, 19.867], [-8.784, -7.376, 19.894]]}}], "notes_on_the_results": {"notes": ["the search could add or remove atoms at the chemical potentials given, as if from a reservoir, and the interface energy includes what that gained; had the two crystals been their only source, with pure elements left over, the same cells would give 1.13 J/m², or less if those elements reacted in turn"]}, "run_times": ["structure search with the learned potential PET-MAD, 2 runs (133 to 165 atoms): 925 to 1,322 s each on 16 vCPUs (AMD EPYC).", "r²SCAN relaxation in our DFT code, 2 runs (133 to 165 atoms): 68 to 156 s each on 16 vCPUs (AMD EPYC).", "r²SCAN single point in our DFT code (133 atoms): 247 s on 16 vCPUs (AMD EPYC).", "r²SCAN single point in our DFT code (165 atoms): 128 s on 16 vCPUs (Intel Xeon)."]}